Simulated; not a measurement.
{"formula": "CuInO2", "space_group": "R-3m", "property": "point defect", "of": {"defect": "F on O's site"}, "method": {"name": "r²SCAN supercell at one k-point, searched from several starting structures in PBEsol, corrected for its size, and set against HSE06's band edges", "program": "VASP 6.6.1, with our DFT code for the band edges and the permittivity, and pydefect 0.10.1 for the correction", "known_error": "Twenty donors' levels were 0.15 eV from measured ones on average, but the seven deeper than 0.1 eV were 0.4 off and the worst 1.4; formation energies were 0.5 eV off for Schottky and Frenkel pairs, nearly all in halides, and a like calculation of neutral oxygen vacancies was 0.8 eV off."}, "notes": ["Charges from +1 to −1 were calculated, in a supercell of 64 atoms whose images lie 9.6 Å apart. There, at one mean-value k-point, away from Γ, VASP relaxed nine defect structures with PBEsol, and then, with r²SCAN, the best at each charge that the defect held. A relaxation stops, often at its first step in the second functional, once it is predicted to gain under 4 meV more in the first or 8 meV in the second, and that gain is counted. One that runs out of steps may have up to 50 meV left. The size correction (after Kumagai and Oba) uses a static permittivity of 6.7 to 9.0 by axis.", "F₂ and O₂ are taken as no richer than at 1000 K and 1 bar, and all else is at 0 K.", "Only the nearest neighbours are listed, so longer bonds may be left out.", "The remaining notes are on the crystal's structure and ground state.", "r²SCAN binds monovalent Cu in oxides too weakly against divalent Cu and the metal, by about 0.1 eV for each Cu atom in our test against measurement. So it makes Cu₂O unstable against CuO and Cu, though the real one is stable.", "r²SCAN puts Cu's and Ag's filled d levels too high, so such a compound's gap is typically 0.8 to 1.5 eV too narrow, and can close."], "values": {"host_band_gap_eV": 1.69, "stable_charges": [1, 0], "transition_levels": [{"charges": "+1/0", "above_valence_band_eV": 1.59, "below_conduction_band_eV": 0.1, "kind": "shallow donor"}], "formation_energy_with_fermi_level_at_valence_band_top_eV": {"+1": 0.32, "0": 1.91, "-1": 4.21}, "formation_energy_with_fermi_level_in_mid_gap_eV": 1.16, "growth_for_these_energies": {"favours_the_defect": "most", "chemical_potentials_from_elements_at_0_K_eV": {"F": -3.06, "O": -1.54}, "in_equilibrium_with": ["the phases into which the crystal would decompose, in its place", "elemental Cu", "solid InOF from the Materials Project"]}}, "structure": {"cell": {"a": 3.307, "c": 17.318}, "sites": [["Cu", "3a", 0, 0, 0], ["In", "3b", 0, 0, 0.5], ["O", "6c", 0, 0, 0.1056]], "relaxed_in": "r²SCAN", "starting_structure": "a measured one from the Crystallography Open Database"}, "ground_state": {"method": "r²SCAN", "program": "our DFT code", "energy_above_hull_meV_per_atom": 21, "magnetic_order": "none"}, "notes_on_the_results": {"notes": ["Aligned by the mean electrostatic potential, HSE06's valence-band top lies 0.78 eV below r²SCAN's, and its conduction-band bottom 0.20 eV above r²SCAN's, whose gap is 0.70 eV with the supercell's settings. Unless it is said below, a deep level stays put while those edges move, so its depth changes by that edge's shift.", "The level (+1/0) is shallow: no deeper state of its electron was found by a search that began in PBEsol, and a hydrogen-like model with a calculated band mass of 0.5 free-electron masses binds it by roughly 0.1 eV. No negative state was found to be stable in the gap (though the crossing (+1/−1) lies only 0.26 eV inside the conduction band).", "At a charge of +1, it has 1 Cu at 1.88 Å and 3 In at 2.33 Å, where O had 1 Cu at 1.83 Å and 3 In at 2.18 Å.", "At a charge of −1 it or the atoms near it can rearrange, but the best such structure that was found misses being stable by 0.62 eV where it comes nearest: it has 1 Cu at 2.17 Å and 2 In at 2.24 Å, where O had 1 Cu at 1.83 Å and 3 In at 2.18 Å (of which 1 In is now 3.04 Å away), and lies 1.0 Å off the site, and one Cu atom has moved 0.8 Å off its site.", "These energies put the crystal 21 meV per atom above its competing phases of other formulas, which is within the functional's error, so it is taken as level with them, which narrows the chemical potentials' range or fixes them.", "At a charge of −1 the extra electrons spread widely from each of the search's usual starting structures that settled in PBEsol, whose conduction band lies too low. So four distorted starting structures were relaxed again at a k-point where that band lies 0.74 eV higher. The lowest structure that kept those electrons localised was relaxed in r²SCAN at the usual k-point, and kept them there too."]}, "run_times": {"this_property": ["Our DFT code, r²SCAN single point (4 atoms, 196 k-points): 5 s on 4 vCPUs (AMD EPYC).", "Our DFT code, HSE06 single point with band energies (4 atoms, 256 k-points, bands at 2 k-points): 20 s on 16 vCPUs (AMD EPYC).", "Our DFT code, r²SCAN single point with band energies (4 atoms, 432 k-points, bands at 4 k-points): 5 s on 4 vCPUs (AMD EPYC).", "Our DFT code, r²SCAN DFPT Γ-point phonons, permittivity and Born charges with their ground state (4 atoms, 500 k-points, further k-points of its own for the field's response): 23 s on 16 vCPUs (AMD EPYC).", "pydefect, finite-size charge corrections, 9 runs: 2 to 3 s each on 4 vCPUs (AMD EPYC), summing to 19 s.", "Its runs, timed or not, include those on the perfect crystal, and any on an element, but not those behind its hull of competing phases."]}}